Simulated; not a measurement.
{"formula": "Zr5Si", "space_group": "Cmmm", "property": "Bader charges", "method": {"name": "r²SCAN, with Bader's analysis of the density", "program": "our DFT code", "known_error": "In our tests on over 100 crystals, our DFT code's and VASP's mean charges of an element differed by 0.01 e in the median, and by about 0.3 e at most, in perchlorates, where our DFT code's match a calculation with all the electrons."}, "notes": ["Sites are numbered by element in the order of the structure's list, and are given only where an element's atoms differ by 0.05 e or more.", "A Bader charge is not an oxidation state: in a salt it's usually smaller, and in an alloy it also counts how the atoms share the space.", "Our own script averages the atoms' charges, and gives any maximum of the density on a bond between two like atoms of a non-metal or metalloid to those atoms.", "Electrons between the atoms, as in an electride, count as an atom's unless the density has a maximum there."], "caution": "The crystal's structure or ground state is in some doubt; see the notes after the results.", "structure": {"cell": {"a": 4.255, "b": 14.072, "c": 4.229}, "sites": [["Zr", "2a", 0, 0, 0], ["Zr", "4i", 0, 0.3498, 0], ["Zr", "4j", 0, 0.1536, 0.5], ["Si", "2c", 0.5, 0, 0.5]], "relaxed_in": "r²SCAN", "starting_structure": "a calculated one from the Alexandria database"}, "values": {"mean_charges_e": {"Zr": 0.37, "Si": -1.84}, "charges_of_unlike_sites_e": {"Zr1": 0.48, "Zr2": 0.36, "Zr3": 0.32}, "mean_basin_volumes_Å3": {"Zr": 20.4, "Si": 24.7}}, "ground_state": {"method": "r²SCAN", "program": "our DFT code", "energy_above_hull_meV_per_atom": 198, "magnetic_order": "none", "kind_of_order_is_decided_in_this_method": false}, "notes_on_the_results": {"notes": ["The remaining notes are on the crystal's structure and ground state.", "The magnetic order is undecided, since the lowest states are too close to rank with confidence."]}, "run_times": {"this_property": ["Our DFT code, r²SCAN single point with Bader charges (6 atoms, 672 k-points): 17 s on 4 vCPUs (AMD EPYC)."]}}